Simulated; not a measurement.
{"material": "Si₀.₆₅₆₂₅Ge₀.₃₄₃₇₅/Si₀.₉₀₆₂₅Ge₀.₀₉₃₇₅ on Si(001)", "family": "junctions of silicon, germanium and tin", "design": {"substrate": "Si", "face": "001", "first": "Si0.65625Ge0.34375", "second": "Si0.90625Ge0.09375"}, "junction": "Si₀.₆₅₆₂₅Ge₀.₃₄₃₇₅/Si₀.₉₀₆₂₅Ge₀.₀₉₃₇₅ on Si(001)", "substrate": "Si", "face": "001", "method": "VASP. Each layer is strained to the substrate's lattice and relaxed in r²SCAN+rVV10. Its band edges are HSE06's, plus the shift that spin–orbit coupling gives the valence edge in r²SCAN. A superlattice of the two, relaxed in r²SCAN, lines them up. An alloy's conduction edge is the centre of its lowest unfolded valley. Its valence edge comes from the centre of its cell's three top levels, split again by the standard three-band formula, with its parents' calculated splitting under this strain and the cell's own strength of spin–orbit coupling.", "check_against_measurements": {"summary": "Against 19 measured junctions on (001), the barrier for holes missed by 0.10 eV on average, which passed narrowly. Most were measured by only one laboratory each, 17 have pure silicon as one side, and only three differ in tin, by up to 10%. The four barriers for electrons all join silicon to alloys with at most 35% germanium, so those in germanium-rich or tin alloys are unchecked, as are junctions of germanium with its tin alloys, the (110) face and the gaps.", "properties": {"barrier for holes": {"bar": "met", "least_change_taken_as_resolved": "0.2 eV"}, "barrier for electrons": {"bar": "missed, with only four measured junctions against the six needed, though those were 0.05 eV off on average", "least_change_taken_as_resolved": "0.2 eV"}}}, "limits": "The atoms are at rest and the interfaces abrupt. Each layer is taken as coherent and uniform, whether or not it could be grown so. This method's gaps are mostly too small, by up to about 0.3 eV in cubic III–V compounds, 0.5 in cubic II–VI ones and 0.9 in ZnO, so it can close a narrow gap that is really open. Against the centre of the top levels in cells of 256 atoms, in r²SCAN without spin–orbit coupling, an alloy's valence edge was mostly within 0.04 eV, but up to 0.12 too low in alloys of very unlike anions, whose highest, partly localised level lay up to 0.18 above it. The small cell also mixes the valleys, so the conduction edge can lie 0.3 eV above the cell's lowest level, and is then uncertain by about 0.1.", "definition": "A barrier is the step in energy that a carrier meets in passing from the first layer into the second, as the mean of the superlattice's two interfaces. For electrons it is the second layer's conduction edge less the first's, and for holes the first layer's valence edge less the second's.", "barriers_eV": {"HSE06": {"electrons": -0.088, "holes": 0.237}, "HSE06 with spin–orbit coupling": {"electrons": -0.088, "holes": 0.258}}, "alignment_as_calculated": "of type II, with electrons in the second layer and holes in the first, whose edges lie 0.79 eV apart, though its smaller barrier is near enough to zero for the method's error to change the type", "first_layer": {"material": "Si0.65625Ge0.34375", "cell": "one special quasirandom structure of 32 atoms", "unstrained_a_by_Vegards_law_A": 5.507, "mean_strain_in_plane_percent": -1.36, "strain_along_growth_axis_percent": 0.82, "mean_tensile_stress_in_plane_GPa": -2.2, "mean_bond_lengths_A": {"Ge–Ge": 2.421, "Si–Ge": 2.379, "Si–Si": 2.346}, "band_gap_eV": {"HSE06": 0.922, "HSE06 with spin–orbit coupling": 0.875}, "HSE06_valleys_above_conduction_edge_eV": {"Δ": [0.0, 0.0, 0.18], "X": [0.13, 0.13, 0.27], "L": [0.77, 0.76, 0.75, 0.77], "Γ": [2.11]}, "splitting_of_top_two_valence_bands_from_its_parents_under_this_strain_eV": 0.068, "small_cells_own_highest_level_above_the_valence_edge_eV": -0.002, "structure_before_relaxing": {"cell_A": [[7.682, 0.0, 0.0], [0.0, 7.682, 0.0], [0.0, 0.0, 11.157]], "symbols": ["Si", "Si", "Si", "Ge", "Si", "Si", "Si", "Si", "Ge", "Ge", "Ge", "Si", "Ge", "Si", "Si", "Si", "Si", "Ge", "Ge", "Si", "Si", "Si", "Si", "Ge", "Ge", "Si", "Ge", "Si", "Si", "Si", "Ge", "Si"], "positions_A": [[0.0, 0.0, 0.697], [1.92, 0.0, 2.092], [1.92, 1.92, 3.487], [0.0, 1.92, 4.881], [0.0, 0.0, 6.276], [1.92, 0.0, 7.67], [1.92, 1.92, 9.065], [0.0, 1.92, 10.46], [0.0, 3.841, 0.697], [1.92, 3.841, 2.092], [1.92, 5.762, 3.487], [0.0, 5.762, 4.881], [0.0, 3.841, 6.276], [1.92, 3.841, 7.67], [1.92, 5.762, 9.065], [0.0, 5.762, 10.46], [3.841, 0.0, 0.697], [5.762, 0.0, 2.092], [5.762, 1.92, 3.487], [3.841, 1.92, 4.881], [3.841, 0.0, 6.276], [5.762, 0.0, 7.67], [5.762, 1.92, 9.065], [3.841, 1.92, 10.46], [3.841, 3.841, 0.697], [5.762, 3.841, 2.092], [5.762, 5.762, 3.487], [3.841, 5.762, 4.881], [3.841, 3.841, 6.276], [5.762, 3.841, 7.67], [5.762, 5.762, 9.065], [3.841, 5.762, 10.46]]}, "structure_after_relaxing": {"cell_A": [[7.682, 0.0, 0.0], [0.0, 7.682, 0.0], [0.0, 0.0, 11.105]], "symbols": ["Si", "Si", "Si", "Ge", "Si", "Si", "Si", "Si", "Ge", "Ge", "Ge", "Si", "Ge", "Si", "Si", "Si", "Si", "Ge", "Ge", "Si", "Si", "Si", "Si", "Ge", "Ge", "Si", "Ge", "Si", "Si", "Si", "Ge", "Si"], "positions_A": [[0.033, 0.007, 0.662], [1.925, 0.021, 2.061], [1.949, 1.885, 3.474], [0.029, 1.89, 4.866], [0.002, -0.021, 6.277], [1.921, -0.007, 7.635], [1.9, 1.914, 8.992], [0.001, 1.896, 10.369], [-0.017, 3.835, 0.662], [1.92, 3.821, 2.112], [1.921, 5.802, 3.504], [0.0, 5.789, 4.894], [0.01, 3.862, 6.278], [1.944, 3.847, 7.666], [1.927, 5.768, 9.018], [0.028, 5.786, 10.396], [3.809, -0.02, 0.678], [5.759, -0.009, 2.031], [5.731, 1.934, 3.473], [3.812, 1.915, 4.888], [3.837, 0.006, 6.261], [5.761, 0.019, 7.609], [5.782, 1.905, 8.991], [3.841, 1.891, 10.373], [3.859, 3.864, 0.68], [5.763, 3.849, 2.083], [5.761, 5.748, 3.503], [3.841, 5.765, 4.915], [3.829, 3.833, 6.262], [5.737, 3.82, 7.64], [5.755, 5.775, 9.019], [3.813, 5.79, 10.401]]}}, "second_layer": {"material": "Si0.90625Ge0.09375", "cell": "one special quasirandom structure of 32 atoms", "unstrained_a_by_Vegards_law_A": 5.452, "mean_strain_in_plane_percent": -0.37, "strain_along_growth_axis_percent": 0.22, "mean_tensile_stress_in_plane_GPa": -0.6, "mean_bond_lengths_A": {"Ge–Ge": 2.423, "Si–Ge": 2.382, "Si–Si": 2.351}, "band_gap_eV": {"HSE06": 1.071, "HSE06 with spin–orbit coupling": 1.046}, "HSE06_valleys_above_conduction_edge_eV": {"Δ": [0.0, 0.0, 0.05], "X": [0.09, 0.13, 0.15], "L": [1.01, 1.01, 1.02, 1.01], "Γ": [2.14]}, "splitting_of_top_two_valence_bands_from_its_parents_under_this_strain_eV": 0.025, "small_cells_own_highest_level_above_the_valence_edge_eV": 0.0, "structure_before_relaxing": {"cell_A": [[7.682, 0.0, 0.0], [0.0, 7.682, 0.0], [0.0, 0.0, 10.942]], "symbols": ["Si", "Si", "Si", "Si", "Si", "Si", "Si", "Si", "Si", "Si", "Si", "Si", "Si", "Si", "Si", "Si", "Si", "Si", "Si", "Si", "Si", "Si", "Ge", "Si", "Si", "Si", "Si", "Si", "Si", "Ge", "Si", "Ge"], "positions_A": [[0.0, 0.0, 0.684], [1.92, 0.0, 2.052], [1.92, 1.92, 3.419], [0.0, 1.92, 4.787], [0.0, 0.0, 6.155], [1.92, 0.0, 7.522], [1.92, 1.92, 8.89], [0.0, 1.92, 10.258], [0.0, 3.841, 0.684], [1.92, 3.841, 2.052], [1.92, 5.762, 3.419], [0.0, 5.762, 4.787], [0.0, 3.841, 6.155], [1.92, 3.841, 7.522], [1.92, 5.762, 8.89], [0.0, 5.762, 10.258], [3.841, 0.0, 0.684], [5.762, 0.0, 2.052], [5.762, 1.92, 3.419], [3.841, 1.92, 4.787], [3.841, 0.0, 6.155], [5.762, 0.0, 7.522], [5.762, 1.92, 8.89], [3.841, 1.92, 10.258], [3.841, 3.841, 0.684], [5.762, 3.841, 2.052], [5.762, 5.762, 3.419], [3.841, 5.762, 4.787], [3.841, 3.841, 6.155], [5.762, 3.841, 7.522], [5.762, 5.762, 8.89], [3.841, 5.762, 10.258]]}, "structure_after_relaxing": {"cell_A": [[7.682, 0.0, 0.0], [0.0, 7.682, 0.0], [0.0, 0.0, 10.928]], "symbols": ["Si", "Si", "Si", "Si", "Si", "Si", "Si", "Si", "Si", "Si", "Si", "Si", "Si", "Si", "Si", "Si", "Si", "Si", "Si", "Si", "Si", "Si", "Ge", "Si", "Si", "Si", "Si", "Si", "Si", "Ge", "Si", "Ge"], "positions_A": [[0.007, -0.002, 0.692], [1.917, 0.0, 2.059], [1.917, 1.917, 3.415], [0.004, 1.916, 4.776], [0.004, -0.001, 6.138], [1.917, 0.003, 7.509], [1.92, 1.92, 8.88], [0.028, 1.918, 10.27], [0.004, 3.845, 0.687], [1.917, 3.841, 2.059], [1.921, 5.765, 3.41], [0.007, 5.765, 4.77], [0.028, 3.84, 6.117], [1.917, 3.838, 7.508], [1.897, 5.762, 8.858], [0.005, 5.766, 10.248], [3.834, 0.02, 0.713], [5.765, 0.004, 2.054], [5.765, 1.921, 3.42], [3.837, 1.916, 4.777], [3.837, -0.004, 6.143], [5.765, -0.02, 7.489], [5.761, 1.895, 8.902], [3.812, 1.917, 10.271], [3.837, 3.821, 0.708], [5.765, 3.837, 2.054], [5.761, 5.761, 3.414], [3.834, 5.765, 4.771], [3.813, 3.844, 6.122], [5.765, 3.863, 7.487], [5.786, 5.786, 8.878], [3.838, 5.765, 10.249]]}}, "superlattice_before_relaxing": {"cell_A": [[7.682, 0.0, 0.0], [0.0, 7.682, 0.0], [0.0, 0.0, 33.049]], "symbols": ["Si", "Si", "Si", "Ge", "Si", "Si", "Si", "Si", "Ge", "Ge", "Ge", "Si", "Ge", "Si", "Si", "Si", "Si", "Ge", "Ge", "Si", "Si", "Si", "Si", "Ge", "Ge", "Si", "Ge", "Si", "Si", "Si", "Ge", "Si", "Si", "Si", "Si", "Ge", "Ge", "Ge", "Ge", "Si", "Si", "Ge", "Ge", "Si", "Ge", "Si", "Ge", "Si", "Si", "Si", "Si", "Si", "Si", "Si", "Si", "Si", "Si", "Si", "Si", "Si", "Si", "Si", "Si", "Si", "Si", "Si", "Si", "Si", "Si", "Si", "Ge", "Si", "Si", "Si", "Si", "Si", "Si", "Ge", "Si", "Ge", "Si", "Si", "Si", "Si", "Si", "Si", "Si", "Si", "Si", "Si", "Si", "Si", "Si", "Si", "Si", "Si"], "positions_A": [[0.033, 0.007, 0.662], [1.925, 0.021, 2.061], [1.949, 1.885, 3.474], [0.029, 1.89, 4.866], [0.002, 7.661, 6.277], [1.921, 7.675, 7.635], [1.9, 1.914, 8.992], [0.001, 1.896, 10.369], [7.665, 3.835, 0.662], [1.92, 3.821, 2.112], [1.921, 5.802, 3.504], [0.0, 5.789, 4.894], [0.01, 3.862, 6.278], [1.944, 3.847, 7.666], [1.927, 5.768, 9.018], [0.028, 5.786, 10.396], [3.809, 7.662, 0.678], [5.759, 7.673, 2.031], [5.731, 1.934, 3.473], [3.812, 1.915, 4.888], [3.837, 0.006, 6.261], [5.761, 0.019, 7.609], [5.782, 1.905, 8.991], [3.841, 1.891, 10.373], [3.859, 3.864, 0.68], [5.763, 3.849, 2.083], [5.761, 5.748, 3.503], [3.841, 5.765, 4.915], [3.829, 3.833, 6.262], [5.737, 3.82, 7.64], [5.755, 5.775, 9.019], [3.813, 5.79, 10.401], [0.033, 0.007, 11.766], [1.925, 0.021, 13.166], [1.949, 1.885, 14.579], [0.029, 1.89, 15.971], [7.665, 3.835, 11.767], [1.92, 3.821, 13.217], [1.921, 5.802, 14.609], [0.0, 5.789, 15.999], [3.809, 7.662, 11.783], [5.759, 7.673, 13.136], [5.731, 1.934, 14.577], [3.812, 1.915, 15.992], [3.859, 3.864, 11.784], [5.763, 3.849, 13.188], [5.761, 5.748, 14.608], [3.841, 5.765, 16.019], [0.007, 7.68, 17.349], [1.917, 0.0, 18.716], [1.917, 1.917, 20.072], [0.004, 1.916, 21.433], [0.004, 7.681, 22.795], [1.917, 0.003, 24.166], [1.92, 1.92, 25.537], [0.028, 1.918, 26.927], [0.004, 3.845, 17.344], [1.917, 3.841, 18.716], [1.921, 5.765, 20.067], [0.007, 5.765, 21.427], [0.028, 3.84, 22.774], [1.917, 3.838, 24.165], [1.897, 5.762, 25.515], [0.005, 5.766, 26.905], [3.834, 0.02, 17.37], [5.765, 0.004, 18.711], [5.765, 1.921, 20.077], [3.837, 1.916, 21.434], [3.837, 7.678, 22.8], [5.765, 7.662, 24.146], [5.761, 1.895, 25.559], [3.812, 1.917, 26.928], [3.837, 3.821, 17.365], [5.765, 3.837, 18.711], [5.761, 5.761, 20.072], [3.834, 5.765, 21.428], [3.813, 3.844, 22.779], [5.765, 3.863, 24.144], [5.786, 5.786, 25.535], [3.838, 5.765, 26.906], [0.007, 7.68, 28.277], [1.917, 0.0, 29.644], [1.917, 1.917, 31.0], [0.004, 1.916, 32.361], [0.004, 3.845, 28.272], [1.917, 3.841, 29.644], [1.921, 5.765, 30.995], [0.007, 5.765, 32.355], [3.834, 0.02, 28.298], [5.765, 0.004, 29.639], [5.765, 1.921, 31.005], [3.837, 1.916, 32.362], [3.837, 3.821, 28.293], [5.765, 3.837, 29.639], [5.761, 5.761, 31.0], [3.834, 5.765, 32.356]]}, "superlattice_after_relaxing": {"cell_A": [[7.682, 0.0, 0.0], [0.0, 7.682, 0.0], [0.0, 0.0, 33.049]], "symbols": ["Si", "Si", "Si", "Ge", "Si", "Si", "Si", "Si", "Ge", "Ge", "Ge", "Si", "Ge", "Si", "Si", "Si", "Si", "Ge", "Ge", "Si", "Si", "Si", "Si", "Ge", "Ge", "Si", "Ge", "Si", "Si", "Si", "Ge", "Si", "Si", "Si", "Si", "Ge", "Ge", "Ge", "Ge", "Si", "Si", "Ge", "Ge", "Si", "Ge", "Si", "Ge", "Si", "Si", "Si", "Si", "Si", "Si", "Si", "Si", "Si", "Si", "Si", "Si", "Si", "Si", "Si", "Si", "Si", "Si", "Si", "Si", "Si", "Si", "Si", "Ge", "Si", "Si", "Si", "Si", "Si", "Si", "Ge", "Si", "Ge", "Si", "Si", "Si", "Si", "Si", "Si", "Si", "Si", "Si", "Si", "Si", "Si", "Si", "Si", "Si", "Si"], "positions_A": [[0.028, 0.003, 0.682], [1.934, 0.019, 2.061], [1.953, 1.884, 3.476], [0.03, 1.889, 4.869], [0.003, 7.661, 6.28], [1.92, 7.675, 7.638], [1.9, 1.914, 8.992], [0.002, 1.896, 10.366], [7.66, 3.841, 0.684], [1.927, 3.825, 2.118], [1.927, 5.804, 3.511], [0.0, 5.79, 4.896], [0.011, 3.863, 6.281], [1.944, 3.847, 7.669], [1.927, 5.769, 9.019], [0.029, 5.786, 10.395], [3.814, 7.681, 0.659], [5.751, 7.677, 2.04], [5.728, 1.934, 3.484], [3.811, 1.916, 4.896], [3.837, 0.007, 6.268], [5.761, 0.02, 7.612], [5.782, 1.906, 8.992], [3.84, 1.89, 10.373], [3.864, 3.847, 0.671], [5.756, 3.848, 2.097], [5.756, 5.751, 3.51], [3.841, 5.766, 4.925], [3.829, 3.834, 6.269], [5.738, 3.82, 7.643], [5.755, 5.776, 9.021], [3.811, 5.791, 10.402], [0.034, 0.008, 11.763], [1.92, 0.021, 13.17], [1.945, 1.887, 14.585], [0.022, 1.912, 15.986], [7.666, 3.834, 11.764], [1.919, 3.82, 13.217], [1.915, 5.799, 14.611], [-0.001, 5.766, 16.017], [3.809, 7.662, 11.787], [5.764, 7.672, 13.136], [5.735, 1.936, 14.572], [3.819, 1.913, 15.984], [3.859, 3.864, 11.784], [5.765, 3.85, 13.183], [5.767, 5.745, 14.607], [3.842, 5.766, 16.006], [-0.006, 7.663, 17.382], [1.927, -0.003, 18.713], [1.922, 1.914, 20.072], [0.004, 1.916, 21.428], [0.004, 7.681, 22.791], [1.916, 0.003, 24.164], [1.92, 1.921, 25.534], [0.029, 1.919, 26.923], [0.007, 3.856, 17.37], [1.925, 3.841, 18.722], [1.925, 5.765, 20.069], [0.008, 5.764, 21.425], [0.029, 3.839, 22.77], [1.916, 3.837, 24.163], [1.897, 5.761, 25.512], [0.005, 5.764, 26.9], [3.846, 0.003, 17.355], [5.754, 0.001, 18.729], [5.76, 1.923, 20.081], [3.836, 1.915, 21.438], [3.837, 7.678, 22.802], [5.766, 7.662, 24.144], [5.762, 1.894, 25.557], [3.812, 1.919, 26.926], [3.833, 3.836, 17.346], [5.756, 3.837, 18.711], [5.756, 5.756, 20.078], [3.833, 5.764, 21.434], [3.812, 3.842, 22.78], [5.766, 3.861, 24.141], [5.786, 5.785, 25.532], [3.837, 5.764, 26.902], [0.011, 7.679, 28.268], [1.915, 0.001, 29.642], [1.916, 1.922, 30.993], [-0.0, 1.897, 32.351], [0.002, 3.846, 28.268], [1.915, 3.842, 29.636], [1.917, 5.762, 30.989], [0.004, 5.787, 32.35], [3.83, 0.02, 28.291], [5.767, 0.004, 29.619], [5.767, 1.909, 30.99], [3.842, 1.901, 32.338], [3.839, 3.822, 28.292], [5.767, 3.839, 29.639], [5.765, 5.775, 30.986], [3.838, 5.786, 32.334]]}, "run_times": ["r²SCAN+rVV10 relaxation of a strained layer in VASP, 2 runs (32 atoms): 487 to 1,036 s each on 16 vCPUs (AMD EPYC).", "r²SCAN and HSE06 levels of a strained layer in VASP, 2 runs (32 atoms): 764 to 1,057 s each on 16 vCPUs (AMD EPYC, Intel Xeon).", "r²SCAN levels of a strained layer, without and with spin–orbit coupling, in VASP, 2 runs (32 atoms): 536 to 632 s each on 16 vCPUs (Intel Xeon).", "r²SCAN relaxation of the superlattice in VASP (96 atoms): 1,040 s on 60 vCPUs (Intel Xeon)."]}